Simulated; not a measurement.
{"formula": "Zr6Zn2In", "space_group": "Immm", "property": "electric field gradients and quadrupole couplings", "method": {"name": "r²SCAN", "program": "dft", "known_error": "In our tests on 74 crystals, none a known magnet or with a U, 83 quadrupole couplings lay typically 10% from the measured ones, but small ones can be far off, and in four salts with nearly degenerate d orbitals Fe's Mössbauer splittings were mostly 1.6 to 3 times too large."}, "notes": ["The gradients are for atoms at rest. Vzz is the tensor's principal value of largest size. A coupling is the size of eQVzz/h, for the isotope's tabulated quadrupole moment Q (Stone, IAEA, INDC(NDS)-0833, 2021). A site's number counts its element's sites in the structure's order.", "Spin–orbit coupling is left out, which can move the gradients at and beside In. In our tests it moved some heavy elements' by next to nothing, and Bi's in Bi₂Se₃ by over half.", "The gradients are those of the magnetic state, whose order, uneven filling of the orbitals or slight distortion can give a site a gradient or an asymmetry that the structure's symmetry forbids. Where it makes a site's atoms differ, the largest is given. An NQR line leaves out the hyperfine field of that order, which would split it."], "caution": "The crystal's structure or ground state is in some doubt; see the notes after the results.", "structure": {"cell": {"a": 8.575, "b": 8.786, "c": 10.194}, "sites": [["Zr", "8l", 0, 0.2123, 0.1835], ["Zr", "8m", 0.2938, 0, 0.2466], ["Zr", "8n", 0.2972, 0.2901, 0], ["Zn", "4e", 0.1497, 0, 0], ["Zn", "4i", 0, 0, 0.3798], ["In", "2b", 0, 0.5, 0.5], ["In", "2d", 0.5, 0, 0.5]], "relaxed_in": "r²SCAN", "starting_structure": "a calculated one from the Alexandria database"}, "values": {"sites": {"Zr1": {"Vzz_1e21_V_per_m2": -5.92, "asymmetry": 0.67, "isotope": "91Zr", "quadrupole_coupling_size_MHz": 25.2, "highest_NQR_line_MHz": 7.04}, "Zr2": {"Vzz_1e21_V_per_m2": 7.77, "asymmetry": 0.39, "isotope": "91Zr", "quadrupole_coupling_size_MHz": 33.1, "highest_NQR_line_MHz": 9.65}, "Zr3": {"Vzz_1e21_V_per_m2": -6.83, "asymmetry": 0.61, "isotope": "91Zr", "quadrupole_coupling_size_MHz": 29.1, "highest_NQR_line_MHz": 8.2}, "Zn1": {"Vzz_1e21_V_per_m2": 6.97, "asymmetry": 0.04, "isotope": "67Zn", "quadrupole_coupling_size_MHz": 20.6, "highest_NQR_line_MHz": 6.16}, "Zn2": {"Vzz_1e21_V_per_m2": -2.0, "asymmetry": 0.18, "isotope": "67Zn", "quadrupole_coupling_size_MHz": 5.9, "highest_NQR_line_MHz": 1.76}, "In1": {"Vzz_1e21_V_per_m2": -3.69, "asymmetry": 0.54, "Vzz_axis": "along a (towards a neighbouring Zn)", "isotope": "115In", "quadrupole_coupling_size_MHz": 68.9, "highest_NQR_line_MHz": 11.2}, "In2": {"Vzz_1e21_V_per_m2": 0.75, "asymmetry": 0.77, "Vzz_axis": "along b", "isotope": "115In", "quadrupole_coupling_size_MHz": 14.0, "highest_NQR_line_MHz": 2.21}}}, "ground_state": {"method": "r²SCAN", "program": "dft", "energy_above_hull_meV_per_atom": 92, "magnetic_order": "antiferromagnetic", "kind_of_order_is_decided_in_this_method": false}, "notes_on_the_results": {"notes": ["By Löwdin's projections, In1's p orbital along the axis of Vzz holds 1.00 electrons, and the two across it 0.95 each on average; In2's p orbital along the axis of Vzz holds 0.97 electrons, and the two across it 0.97 each on average. These counts move charge from anions to cations, so they compare only between sites with like neighbours, and to about 0.03 electron. In our tests an imbalance of under 0.2 electron followed the gradient poorly.", "At Zr1, Zr2, Zr3, Zn1 and Zn2, a coarser mesh of k-points may change the gradient by up to a quarter, or by 0.04 × 10²¹ V/m² where it is small.", "The remaining notes are on the crystal's structure and ground state.", "The magnetic order is undecided, since the lowest states are too close to rank with confidence. DFT often gives a metal weak moments that the real one lacks, so this one's may not be real."]}, "run_times": {"this_property": ["r²SCAN single point with electric field gradients, 2 runs (36 atoms, spin-polarised): 2.3 min (72 k-points) and 3.4 min (150 k-points) on 16 vCPUs (AMD EPYC).", "r²SCAN single point (36 atoms, 128 k-points, spin-polarised): 8.8 min on 16 vCPUs (Intel Xeon).", "Together these used 3.9 vCPU-hours."]}}